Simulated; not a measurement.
{"material": "amorphous SiO₂/largely crystalline HfO₂ with an oxide layer of 50% B and 50% Sr", "family": "dipole layers between amorphous silica and largely crystalline hafnia", "design": {"dopant": "B", "codopant": "Sr", "share": 50}, "added_cations_1e14_per_cm2": {"B": 3.63, "Sr": 3.63}, "method": "Learned potentials made this structure. NEP89 quenched the two films, and PET-MAD relaxed them, and then, with every mass set to 25 u, melted the middle of the stack at 5000 K, held it at 3200 K for 4.5 ps, cooled it to 1400 K in 9 ps and then to 100 K, and relaxed it. r²SCAN at 500 eV (PAW, Γ point, dipole correction) then relaxed it for up to 12 steps, towards 0.12 eV/Å. Atoms tagged 0 stayed where the potentials put them, and those tagged 2 moved as one body. The undoped stacks' and crystalline oxides' values were calculated beforehand in the DFT code, with the same PAW files. A threshold shift is the vacuum step of a blank, which is the same stack with a layer of HfO₂, less this stack's.", "check_against_measurements": "This method missed its check: for six elements, differences between mean shifts were 0.32 V off, where 0.25 was allowed and predicting no change gives 0.44. That supports a large change's direction, and not its size. The other quantities are unchecked. No measured shift was compared for B. Measured with Sr alone, in other stacks: the most negative of five caps of unknown dose (Kirsch et al., Applied Physics Letters, 2008), whose shifts were 0.25 to 0.6 V in size (Sivasubramani et al., VLSI Symposium 2007).", "limits": "There is no silicon channel, gate metal or fixed charge, and the layer was put at the interface by hand. The potentials have no explicit long-range electrostatics. PET-MAD's energies favour large dipoles more than r²SCAN's do, so it probably exaggerates differences between layers. The slab's free faces can set its gap. The melt's height is fixed by an assumed volume for each oxide, which the added thickness mostly repeats.", "note": "This is one small glass. Its step scatters from glass to glass by 0.6 to 1.2 V, depending on the layer, so only the mean of many is a prediction. A state's shares are as the DFT code divides it among the atoms, and another division would give other shares.", "zero_of_the_shifts": "The blank only adds HfO₂ to HfO₂, which should shift nothing, yet its vacuum step lies 0.26 ± 0.05 V from that of the stack with no layer, for an unknown cause. So the zero of these shifts is unsure by about that much, and those from the blank were mostly more negative than the measured ones.", "threshold_shift_of_all_cells_V": {"mean": -0.779, "standard_error": 0.09, "cells": 127, "mean_from_the_stack_with_no_layer": -0.516}, "r2SCAN": {"vacuum_step_hafnia_less_silica_eV": 0.097, "slab_gap_eV": 3.833, "highest_filled_state_shares": {"O": 0.95, "Si": 0.0, "Hf": 0.05, "B": 0.0, "Sr": 0.0}, "lowest_empty_state_shares": {"O": 0.68, "Si": 0.3, "Hf": 0.0, "B": 0.0, "Sr": 0.01}, "threshold_shift_V": -1.723, "largest_force_left_eV_per_angstrom": 0.075, "dopants": {"B": {"effective_coordination_number": 2.94, "oxygen_bond_angstrom": 1.373, "share_of_its_oxygens_on_Si": 0.09, "share_of_its_oxygens_on_Hf": 0.73}, "Sr": {"effective_coordination_number": 4.83, "oxygen_bond_angstrom": 2.508, "share_of_its_oxygens_on_Si": 0.29, "share_of_its_oxygens_on_Hf": 0.59}}, "Si_O_Si_bridges": 46, "oxygens_on_one_Si": 4, "O_O_bonds": 0}, "structure_from_the_learned_potentials": {"cell_angstrom": [10.5, 10.5, 29.0], "elements": "O O O Si O Si Si Si O O O O O O Si O Si Si O O O O O O Si O Si O O Si Si Si O Si O O O Si Si O O O O O O O O Si O O O Si O Si O O O O O O Si O Si O Si O Si O Si O Si O O O O O O O Hf O O O O O O Hf Hf Hf O Hf O Hf O O Hf O O O O O O O O O O Hf O O Hf O O O O Hf O Hf Hf O O O O Hf O Hf O O Hf O O O Hf Hf O O Hf Hf Hf Hf O Hf Hf O O Hf O O O O O B O O B O O Sr Sr B Sr O B Sr", "tags": "101000111111111001111000110001010101111100111011101011100000001001110000112112112122122211111222121211211222112211112222212112211111212222212221111111111111111111", "positions_angstrom": [[5.944, 7.582, 11.65], [4.009, 0.845, 5.826], [1.17, 1.619, 12.495], [4.506, 9.771, 5.941], [3.148, 3.468, 6.294], [2.521, 4.906, 6.89], [3.409, 4.874, 9.836], [9.056, 2.953, 9.358], [5.369, 9.972, 12.43], [10.036, 5.789, 10.793], [9.157, 2.323, 12.516], [10.351, 9.01, 13.036], [2.165, 5.57, 10.576], [8.638, 7.085, 12.445], [5.152, 10.223, 10.855], [4.399, 2.02, 8.187], [7.486, 9.611, 6.133], [3.641, 1.798, 9.651], [3.996, 9.19, 10.326], [2.472, 0.636, 9.971], [7.847, 9.44, 12.455], [7.993, 0.663, 5.992], [10.472, 0.589, 6.376], [8.596, 8.468, 5.718], [6.386, 8.707, 12.754], [7.446, 6.064, 10.234], [9.773, 7.464, 6.274], [3.448, 8.718, 5.23], [9.188, 4.302, 8.404], [2.437, 9.563, 10.501], [3.411, 1.947, 6.889], [8.525, 5.827, 11.42], [0.634, 7.739, 5.385], [0.172, 2.683, 11.923], [2.069, 1.305, 7.547], [2.219, 9.425, 12.121], [1.259, 6.849, 12.624], [9.138, 8.557, 12.035], [0.933, 5.587, 11.608], [7.788, 2.947, 10.383], [2.666, 6.396, 6.182], [0.243, 10.16, 8.772], [9.493, 8.607, 10.447], [3.222, 3.271, 10.168], [9.864, 4.472, 16.414], [9.349, 5.873, 6.202], [6.288, 9.877, 9.804], [1.383, 8.408, 13.091], [1.522, 8.386, 9.843], [8.902, 1.745, 8.27], [4.738, 1.284, 10.746], [9.834, 4.478, 6.915], [4.803, 5.48, 10.412], [7.7, 3.037, 12.065], [10.404, 2.804, 10.287], [1.863, 9.152, 7.07], [10.144, 7.732, 7.851], [6.03, 9.548, 5.36], [9.42, 3.087, 6.11], [0.948, 4.583, 7.064], [9.185, 1.55, 6.67], [3.348, 5.159, 8.248], [5.935, 6.643, 10.293], [7.209, 9.273, 7.696], [2.166, 7.961, 5.956], [6.437, 2.534, 12.842], [0.023, 8.618, 9.182], [8.055, 4.623, 12.345], [1.078, 0.036, 7.432], [4.611, 9.432, 7.539], [5.838, 8.989, 8.494], [5.655, 7.423, 8.882], [8.131, 0.313, 19.505], [2.977, 7.612, 19.612], [1.696, 4.307, 23.717], [4.349, 9.508, 18.928], [8.066, 8.146, 19.619], [4.135, 0.798, 23.767], [5.688, 9.537, 15.784], [4.373, 1.796, 17.41], [1.731, 2.56, 21.761], [6.193, 8.309, 14.282], [1.695, 0.807, 23.714], [6.948, 7.801, 23.718], [0.497, 0.541, 20.111], [5.573, 4.301, 22.244], [0.324, 4.303, 22.242], [8.241, 6.05, 23.342], [0.624, 4.302, 20.153], [7.885, 2.361, 19.712], [5.658, 7.583, 20.031], [2.26, 5.68, 19.551], [3.472, 5.804, 17.9], [4.138, 4.3, 23.768], [5.572, 0.799, 22.245], [9.386, 0.803, 23.77], [3.816, 8.161, 16.229], [1.733, 9.551, 21.76], [1.838, 10.05, 17.779], [9.388, 4.302, 23.768], [0.502, 8.148, 20.131], [6.099, 6.112, 17.678], [9.704, 2.554, 21.952], [8.342, 5.993, 18.001], [3.071, 2.691, 15.097], [8.239, 9.55, 23.343], [9.709, 9.555, 21.954], [4.456, 2.55, 21.954], [6.441, 9.539, 19.494], [3.063, 3.764, 19.622], [6.983, 6.052, 21.759], [9.707, 6.052, 21.948], [3.654, 10.218, 15.173], [4.676, 2.514, 19.259], [7.488, 4.944, 16.037], [9.818, 4.614, 18.492], [8.238, 2.552, 23.345], [4.458, 9.549, 21.952], [6.984, 9.546, 21.761], [6.947, 4.304, 23.715], [1.697, 7.8, 23.711], [2.633, 1.424, 16.498], [1.734, 6.048, 21.756], [9.616, 9.368, 19.429], [5.67, 4.403, 20.133], [4.458, 6.049, 21.952], [0.322, 0.805, 22.244], [5.747, 0.963, 20.163], [0.792, 0.395, 15.891], [8.365, 4.442, 19.976], [2.466, 9.652, 19.715], [1.372, 2.398, 19.575], [9.389, 7.8, 23.764], [1.627, 2.714, 17.588], [0.324, 7.801, 22.24], [5.576, 7.799, 22.245], [2.988, 6.049, 23.34], [2.988, 2.551, 23.343], [4.138, 7.799, 23.768], [7.006, 5.942, 19.687], [2.989, 9.548, 23.342], [6.981, 2.55, 21.762], [6.944, 0.8, 23.715], [4.468, 7.51, 18.172], [10.006, 9.581, 17.473], [2.091, 8.423, 14.551], [8.445, 2.94, 15.265], [0.881, 5.803, 18.157], [6.287, 8.873, 17.525], [8.683, 4.089, 15.856], [6.799, 0.493, 15.4], [3.03, 1.162, 19.745], [0.652, 10.145, 17.029], [6.626, 2.745, 18.322], [0.744, 4.196, 12.414], [3.438, 1.506, 13.09], [6.081, 2.767, 15.707], [7.305, 5.738, 17.137], [9.165, 0.821, 14.565], [9.708, 2.591, 18.81], [3.122, 8.929, 15.34], [1.911, 4.786, 16.185]]}, "structure_after_r2SCAN": {"cell_angstrom": [10.5, 10.5, 29.0], "elements": "O O O Si O Si Si Si O O O O O O Si O Si Si O O O O O O Si O Si O O Si Si Si O Si O O O Si Si O O O O O O O O Si O O O Si O Si O O O O O O Si O Si O Si O Si O Si O Si O O O O O O O Hf O O O O O O Hf Hf Hf O Hf O Hf O O Hf O O O O O O O O O O Hf O O Hf O O O O Hf O Hf Hf O O O O Hf O Hf O O Hf O O O Hf Hf O O Hf Hf Hf Hf O Hf Hf O O Hf O O O O O B O O B O O Sr Sr B Sr O B Sr", "tags": "101000111111111001111000110001010101111100111011101011100000001001110000112112112122122211111222121211211222112211112222212112211111212222212221111111111111111111", "positions_angstrom": [[5.924, 7.566, 11.627], [4.009, 0.845, 5.826], [1.322, 1.628, 12.334], [4.506, 9.771, 5.941], [3.148, 3.468, 6.294], [2.521, 4.906, 6.89], [3.407, 4.865, 9.836], [9.085, 2.952, 9.353], [5.355, 9.962, 12.403], [10.036, 5.777, 10.764], [9.238, 2.259, 12.462], [10.32, 9.009, 12.991], [2.168, 5.565, 10.573], [8.624, 7.064, 12.421], [5.152, 10.215, 10.831], [4.399, 2.02, 8.187], [7.486, 9.611, 6.133], [3.634, 1.787, 9.643], [4.006, 9.173, 10.298], [2.487, 0.606, 9.926], [7.818, 9.426, 12.398], [7.993, 0.663, 5.992], [10.472, 0.589, 6.376], [8.596, 8.468, 5.718], [6.368, 8.693, 12.726], [7.441, 6.033, 10.232], [9.773, 7.464, 6.274], [3.448, 8.718, 5.23], [9.188, 4.302, 8.404], [2.447, 9.543, 10.478], [3.411, 1.947, 6.889], [8.532, 5.797, 11.41], [0.634, 7.739, 5.385], [0.243, 2.655, 11.869], [2.069, 1.305, 7.547], [2.209, 9.384, 12.081], [1.23, 6.841, 12.601], [9.11, 8.54, 12.006], [0.924, 5.574, 11.593], [7.83, 2.94, 10.374], [2.666, 6.396, 6.182], [0.243, 10.16, 8.772], [9.479, 8.585, 10.421], [3.223, 3.264, 10.151], [9.863, 4.499, 16.139], [9.349, 5.873, 6.202], [6.3, 9.869, 9.796], [1.344, 8.406, 13.057], [1.531, 8.373, 9.803], [8.902, 1.745, 8.27], [4.754, 1.274, 10.704], [9.834, 4.478, 6.915], [4.805, 5.46, 10.402], [7.773, 2.988, 12.055], [10.452, 2.815, 10.236], [1.863, 9.152, 7.07], [10.144, 7.732, 7.851], [6.03, 9.548, 5.36], [9.42, 3.087, 6.11], [0.948, 4.583, 7.064], [9.185, 1.55, 6.67], [3.348, 5.159, 8.248], [5.936, 6.624, 10.285], [7.209, 9.273, 7.696], [2.166, 7.961, 5.956], [6.477, 2.48, 12.772], [0.025, 8.615, 9.181], [8.12, 4.577, 12.338], [1.078, 0.036, 7.432], [4.611, 9.432, 7.539], [5.838, 8.989, 8.494], [5.655, 7.423, 8.882], [8.137, 0.3, 19.245], [3.001, 7.588, 19.403], [1.713, 4.29, 23.47], [4.358, 9.497, 18.666], [8.097, 8.136, 19.388], [4.152, 0.781, 23.52], [5.626, 9.569, 15.686], [4.347, 1.797, 17.226], [1.748, 2.543, 21.513], [6.185, 8.29, 14.242], [1.712, 0.79, 23.466], [6.965, 7.784, 23.47], [0.493, 0.524, 19.861], [5.59, 4.284, 21.996], [0.341, 4.286, 21.994], [8.258, 6.033, 23.094], [0.618, 4.29, 19.898], [7.884, 2.351, 19.47], [5.682, 7.563, 19.802], [2.248, 5.674, 19.313], [3.47, 5.787, 17.667], [4.155, 4.283, 23.52], [5.589, 0.782, 21.997], [9.402, 0.786, 23.522], [3.815, 8.178, 16.077], [1.75, 9.534, 21.512], [1.826, 10.046, 17.532], [9.405, 4.285, 23.52], [0.531, 8.161, 19.857], [6.103, 6.101, 17.436], [9.721, 2.538, 21.704], [8.352, 5.983, 17.757], [3.123, 2.772, 14.941], [8.256, 9.533, 23.096], [9.726, 9.538, 21.706], [4.473, 2.533, 21.707], [6.461, 9.527, 19.285], [3.059, 3.756, 19.394], [7.0, 6.035, 21.511], [9.724, 6.035, 21.701], [3.601, 10.246, 15.035], [4.666, 2.508, 19.071], [7.495, 5.004, 15.76], [9.828, 4.589, 18.222], [8.255, 2.535, 23.097], [4.474, 9.532, 21.704], [7.001, 9.529, 21.513], [6.964, 4.287, 23.467], [1.714, 7.784, 23.464], [2.615, 1.484, 16.305], [1.751, 6.032, 21.508], [9.629, 9.363, 19.161], [5.687, 4.381, 19.89], [4.475, 6.032, 21.704], [0.339, 0.788, 21.997], [5.763, 0.951, 19.922], [0.794, 0.467, 15.673], [8.388, 4.426, 19.728], [2.465, 9.628, 19.474], [1.361, 2.39, 19.347], [9.406, 7.783, 23.516], [1.595, 2.775, 17.359], [0.342, 7.784, 21.992], [5.593, 7.782, 21.997], [3.006, 6.032, 23.092], [3.004, 2.534, 23.095], [4.154, 7.782, 23.52], [7.034, 5.921, 19.449], [3.006, 9.531, 23.094], [6.998, 2.533, 21.514], [6.962, 0.783, 23.467], [4.488, 7.478, 17.98], [9.981, 9.612, 17.18], [2.02, 8.435, 14.519], [8.399, 2.953, 15.069], [0.869, 5.813, 17.92], [6.337, 8.839, 17.333], [8.668, 4.127, 15.598], [6.686, 0.546, 15.27], [3.016, 1.149, 19.509], [0.65, 10.172, 16.781], [6.632, 2.746, 18.081], [0.746, 4.183, 12.392], [3.581, 1.548, 13.016], [6.03, 2.848, 15.598], [7.314, 5.757, 16.889], [9.061, 0.775, 14.601], [9.701, 2.57, 18.546], [3.088, 8.96, 15.238], [1.912, 4.862, 15.94]]}, "run_times": ["melt and quench of 2 cells with the learned potential PET-MAD, 64 runs (162 atoms): 2,868 to 6,389 s each on 4 vCPUs (AMD EPYC).", "r²SCAN relaxation, 128 runs (162 atoms): 114 to 1,656 s each on 16 vCPUs (AMD EPYC, Intel Xeon).", "HSE06 single point, 4 runs (162 atoms): 556 to 766 s each on 16 vCPUs (AMD EPYC, Intel Xeon)."]}